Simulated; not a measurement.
{"formula": "CsPbBr3", "space_group": "Pnma", "property": "relaxed structure and ground state", "method": {"name": "PBEsol", "program": "dft", "in_general": "The crystal is relaxed with density functional theory in a plane-wave PAW code, using PBEsol, a GGA functional, with spin. DFT starts from a learned potential's guess (PET-MAD or PET-OMat) where that lies near the starting structure, and from the starting structure too where the guess goes far. A few collinear magnetic orders are tried wherever a moment survives, and the relaxation keeps the starting symmetry unless such an order lowers it. All this is at 0 K, for perfectly ordered crystals, without zero-point energy, spin–orbit coupling, a Hubbard U or long-range dispersion forces.", "caveats": ["Spin–orbit coupling, which is left out, may narrow this gap. In our tests on 186 insulators with lead, pooled over methods from PBE and r²SCAN to hybrids and G₀W₀, it took 0.3 eV off the gap in the median, and up to 1.4."]}, "structure": {"cell": {"a": 8.388, "b": 11.628, "c": 7.991}, "sites": [["Cs", "4c", 0.0671, 0.25, 0.4786], ["Pb", "4a", 0, 0, 0], ["Br", "4c", 0.4874, 0.25, 0.5765], ["Br", "8d", 0.2027, 0.5395, 0.6984]], "relaxed_in": "PBEsol", "starting_structure": "a measured one from the Crystallography Open Database", "before_relaxation": {"space_group": "Pnma", "cell": {"a": 8.244, "b": 11.735, "c": 8.198}, "sites": [["Cs", "4c", 0.031, 0.25, 0.493], ["Pb", "4a", 0, 0, 0], ["Br", "4c", 0.4963, 0.25, 0.5455], ["Br", "8d", 0.2065, 0.5239, 0.7061]]}}, "values": {"volume_Å3_per_atom": 38.97, "density_g_per_cm3": 4.94, "formation_energy_eV_per_atom": -1.286, "band_gap_eV": 1.85, "least_direct_gap_eV": 1.85, "magnetic_order": "none"}, "measured": ["Measured at an unlisted temperature: a = 8.244 Å, b = 11.735 Å and c = 8.198 Å (Stoumpos et al., Crystal Growth & Design, 2013; COD 4510745). The relaxed volume is 1.7% smaller. In the measured cell, the relaxed fractional coordinates put every atom within 0.32 Å of its measured place."], "notes_on_the_results": {"notes": ["Relaxed CsPbBr₃: space group Pnma, 20 atoms in the primitive cell, 38.97 Å³ per atom, 4.94 g/cm³", "Neighbours: Cs has 9 Br (8 at 3.61 to 3.96 and 1 at 4.49 Å) [1 more Br at 4.93 Å]. Pb has 6 Br (2 at 2.97 and 4 at 2.99 Å) [PbBr₆ octahedron]. Br1 has 2 Pb at 2.97 Å (156° apart) and 3 Cs (1 at 3.61, 1 at 3.62 and 1 at 4.49 Å). Br2 has 2 Pb at 2.99 Å (152° apart) and 3 Cs (1 at 3.62, 1 at 3.84 and 1 at 3.96 Å).", "DFT ends in this structure both from the starting structure and from a learned potential's guess.", "Formation energy: −1.286 eV per atom, from bcc Cs (space group Im-3m), fcc Pb (space group Fm-3m) and solid Br₂ (space group Cmce).", "Magnetism: no moments survive from a start with parallel spins.", "Band gap (PBEsol): 1.85 eV, direct, at Γ. Spin–orbit coupling, which is left out, may narrow this gap. In our tests on 186 insulators with lead, pooled over methods from PBE and r²SCAN to hybrids and G₀W₀, it took 0.3 eV off the gap in the median, and up to 1.4."]}, "run_times": {"this_calculation": ["PBEsol single point, 2 runs (20 atoms, 18 k-points, spin-polarised): 27 to 29 s each on 4 vCPUs (AMD EPYC).", "PBEsol relaxation, 2 runs (20 atoms, 8 steps): 48 s (8 k-points) and 66 s (18 k-points) on 4 vCPUs (AMD EPYC).", "PBEsol relaxation (20 atoms, 72 k-points, 3 steps): 19 s on 16 vCPUs (AMD EPYC).", "PBEsol single point with band energies (20 atoms, 18 k-points, bands at 47 k-points): 12 s on 16 vCPUs (AMD EPYC).", "PBEsol single point with band energies (20 atoms, 18 k-points, bands at 4 k-points): 10 s on 4 vCPUs (AMD EPYC).", "Together these used 20 vCPU-minutes."]}}